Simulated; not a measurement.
{"formula": "NaFeS2", "space_group": "C2/m", "property": "magnetic ordering temperature, exchange couplings and magnons", "method": {"name": "r²SCAN linear response, with a classical Monte Carlo", "program": "The DFT code and UppASD 6.0.2", "known_error": "On insulators it came within a fifth of the measured ordering temperature for 10 of 16 in our first test, but within a quarter for only 3 of 11 in a second, where it gave 0.5 to 5 times the measured one."}, "notes": ["The spins are turned slightly, with all the electrons free to relax, and the energy is mapped on E = −Σ J e·e over pairs of unit vectors, so a positive J favours parallel spins.", "The magnons are from linear spin-wave theory without anisotropy.", "The response is on a k-mesh of 81 points, with 172 empty bands and a smearing of 0.05 eV.", "The Curie–Weiss temperature is much rougher than an ordering temperature, and can have the wrong sign where couplings compete.", "A coupling's neighbours are the number of such pairs that an atom of its first site has, on average.", "With the same couplings, quantum spins S would have mean-field and Curie–Weiss temperatures (S + 1)/S times as large as these classical ones.", "For Cr, Mn, Fe and Ni, r²SCAN's couplings are about 1.1 to 1.7 times too strong (judging by Alaei et al., arXiv:2504.15764). Classical spins order too low, which partly hides that in the temperature.", "The remaining notes are on the crystal's structure and ground state.", "Another structure of this formula, one from our own calculations in space group P-1, lies 21 meV per atom below the crystal.", "Without a U, the gap in r²SCAN+rVV10 of a compound with moments on an open d shell can be several times too narrow.", "r²SCAN+rVV10 can choose the wrong magnetic order, or give one to a crystal that really has none."], "caution": "Some of these results are doubtful; see the notes after them.", "values": {"neel_temperature_K": 425, "mean_field_temperature_K": 2090, "curie_weiss_temperature_K": -2460, "model_keeps_the_order": true, "magnon_bandwidth_meV": 248, "fastest_magnon_speed_km_per_s": 100, "slowest_magnon_speed_km_per_s": 12, "mean_spins_with_what_they_induce_μB": {"Fe": 4.03}, "chief_couplings": [{"pair": "Fe–Fe", "distance_Å": 2.65, "neighbours": 1, "spins": "opposed", "J_meV": -290.3}, {"pair": "Fe–Fe", "distance_Å": 2.67, "neighbours": 1, "spins": "opposed", "J_meV": -271.6}, {"pair": "Fe–Fe", "distance_Å": 5.32, "neighbours": 2, "spins": "parallel", "J_meV": -21.9}, {"pair": "Fe–Fe", "distance_Å": 5.99, "neighbours": 2, "spins": "opposed", "J_meV": -8.2}, {"pair": "Fe–Fe", "distance_Å": 6.6, "neighbours": 2, "spins": "opposed", "J_meV": -2.0}, {"pair": "Fe–Fe", "distance_Å": 6.6, "neighbours": 2, "spins": "opposed", "J_meV": -0.4}]}, "structure": {"cell": {"a": 11.972, "b": 5.321, "c": 6.045, "beta": 114.41}, "sites": [["Na", "4i", 0.1891, 0, 0.7576], ["Fe", "4g", 0, 0.2511, 0], ["S", "4i", 0.1394, 0, 0.2662], ["S", "4i", 0.4131, 0, 0.1781]], "relaxed_in": "r²SCAN+rVV10", "starting_structure": "a calculated one from the Materials Project"}, "ground_state": {"method": "r²SCAN+rVV10", "program": "dft", "energy_above_hull_meV_per_atom": 45, "magnetic_order": "antiferromagnetic"}, "notes_on_the_results": {"notes": ["In this calculation it is an insulator.", "All of one atom's couplings add up to: Fe +540 meV. In such a sum each counts as positive where it favours this order. The model fades them out between 7 and 14 Å, and each sum is of the faded ones, though the chief couplings are given whole. In the model, parallel spins lie 588 meV per spin above this order, with the structure held.", "In the model this order is stable against every small turn, so no spiral, canting or other order lies lower.", "In one direction its order has next to no stiffness, since its layers or chains are hardly coupled or since couplings cancel, and a lone layer or chain of such spins never quite orders. So the Monte Carlo's figure is only an estimate: the temperature at which the order spreads across the finite sample that was simulated, or across one of its layers. Whether and where the real crystal orders would depend on its anisotropy and on quantum fluctuations, which are left out.", "The remaining notes are on the crystal's structure and ground state.", "The crystal's relaxation began in space group I222 with 8 atoms in the primitive cell, and didn't keep that symmetry."]}, "run_times": {"this_property": ["r²SCAN single point (16 atoms, 48 k-points, spin-polarised, light settings): 9 s on 16 vCPUs (AMD EPYC).", "r²SCAN single point with exchange couplings (16 atoms, 81 k-points, spin-polarised): 5.5 min on 16 vCPUs (AMD EPYC).", "UppASD, classical Heisenberg Monte Carlo temperature scan with the model's ground state and spin waves (4 spins and 264 couplings per cell, supercells of some thousands of spins): 25 s on 16 vCPUs (AMD EPYC).", "Together these used 97 vCPU-minutes."]}}